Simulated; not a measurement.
{"material": "A free film of rock salt (Fm-3m) MgO with (100) faces, 8 layers of cations thick, in a 2×2 cell, at its crystal's own lattice, with 1 × (O replaced by 2 F) on each face of the cell", "series": ["A free film of rock salt (Fm-3m) MgO with (100) faces, 8 layers of cations thick, in a 2×2 cell, at its crystal's own lattice, with both faces ended alike. What changes is the ending.", "A free film of rock salt (Fm-3m) MgO with (100) faces, 8 layers of cations thick, in a 2×2 cell, at its crystal's own lattice, with n × (O replaced by 2 F) on each face of the cell. What changes is the number n."], "method": "Plane-wave PAW DFT in VASP 6.6.1, with static nuclei and a 600 eV cutoff, on a neutral periodic film of Mg32O30F4 with 14 Å of vacuum and a dipole correction. It was cut from the crystal's r²SCAN+rVV10 structure (indexed on a cell of 4.187, 4.187 and 4.187 Å at 90.0°, 90.0° and 90.0°), with a face of 5.921 × 5.921 Å at 90.0°. Energies are on a 2×2 k-mesh that is shifted off Γ. Levels are on a 3×3 one with Γ, which can miss a band's edge, and so are HSE06's energies, as differences from r²SCAN+rVV10's. One-shot HSE06 is HSE06's energy and levels on r²SCAN+rVV10's orbitals, without self-consistency. There is no vibrational energy, substrate or electrode. The learned potential PET-MAD, with an electrostatic term of ours, relaxed 429 arrangements of a face on 1 cut of the crystal, with the inside held, and then 35 whole films. With its steps, r²SCAN+rVV10 relaxed 1 structure. No larger cell was searched, and no other phase unless the film fell into it. Its cations were cut only as they can be in the face's smallest cell. Every atom was free, with no symmetry. The other functionals' values are single points on that structure and on its crystal's. By our own marks, a film keeps its phase if at most a twentieth of its middle layers' bonds break, as few are new, and as vectors they lie within 0.35 Å of the crystal's on average. A bond that moves by over 1.2 Å counts as broken.", "known_errors": ["We have no measured energy for this sort of ending.", "The crystals' ionisation energies in HSE06, one-shot or self-consistent, against 9 from photoemission on oxides and GaN: 7% off on average (our mark is 10%), and 3 are too large in size; the changes between them are 71% off (mark 50%), and 24 of 27 go the right way. This missed our marks.", "A search with twice the effort, from another seed, found a lower form, by over 0.02 J/m², in 3 of 34 films with an ending or moved ions that keep their phase. The largest gain was 0.09 J/m², or 8% of their mean surface energy.", "The records give the forms so found, but a film with no such start may have missed as much.", "In PBEsol, Quantum ESPRESSO's energies for each area differ from VASP's by 1.1% on average, in 82 of our bare films.", "On average over the 12 of our bare MgO films that had both, one-shot HSE06 differs from self-consistent HSE06 by 0.3% in the energy for each area, +0.18 eV (+3.1%) in the ionisation energy and +0.05 eV (+1.3%) in the gap."], "thickness_at_the_crystal's_density_nm": 1.67, "r²SCAN+rVV10_phase": "Of the 144 bonds that its middle has as cut, it has broken 0, and it has made 0 new. As vectors they lie 0.03 Å from the crystal's. The coordination there is 6.0. So it keeps its phase.", "energies": {"about": "The film's energy over that of its crystal and the gases, for the area of its two faces, so it's their mean. The cell takes up 4 HF and gives off 2 H2O, as free molecules at 0 K.", "surface_energy_J_per_m2": {"r²SCAN+rVV10": 0.661, "r²SCAN": 0.49, "PBEsol": 0.484, "LDA": 0.593, "one-shot HSE06": 0.443, "spread_as_percent_of_the_main_value": 33}, "the_compound's_usual_phase": "rock salt (Fm-3m)", "the_film's_energy_over_that_phase's_crystal_and_the_gases_meV_per_cation": {"r²SCAN+rVV10": 90.4, "r²SCAN": 67.0, "PBEsol": 66.3, "LDA": 81.1, "one-shot HSE06": 60.6}, "coverage": "2.85 × (O replaced by 2 F) per nm²", "energy_of_the_change_from_the_bare_film_eV": {"for": "each (O replaced by 2 F)", "r²SCAN+rVV10": -1.363, "r²SCAN": -1.328, "PBEsol": -1.129, "LDA": -1.315, "one-shot HSE06": -1.176, "methods_agree_on_the_sign": "yes"}}, "r²SCAN+rVV10_stress": {"about": "The film's stress beyond its crystal's, as the mean of its two faces. It's positive where a face would shrink, and x is along the cell's first axis.", "surface_stress_N_per_m": {"xx": 1.33, "yy": 4.72, "xy": 0.0}}, "levels_eV": {"the_top's_vacuum_over_the_bottom's": {"r²SCAN+rVV10": 0.0, "r²SCAN": 0.0, "PBEsol": 0.0, "LDA": 0.0}, "about_the_edges": "Against the vacuum beside each face. The film's own edges are its last filled and first empty levels, wherever in the film they lie. The crystal's edges are those of the bulk, placed by the mean potential at the middle layers' cations, so they leave out surface states and confinement.", "the_film's_own_edges": {"r²SCAN+rVV10": {"top": {"ionisation_energy": 7.03, "electron_affinity": 2.25}, "bottom": {"ionisation_energy": 7.03, "electron_affinity": 2.25}, "gap": 4.78}, "one-shot HSE06": {"top": {"ionisation_energy": 7.83, "electron_affinity": 2.15}, "bottom": {"ionisation_energy": 7.83, "electron_affinity": 2.15}, "gap": 5.69}}, "the_crystal's_edges": {"r²SCAN+rVV10": {"top": {"ionisation_energy": 7.03, "electron_affinity": 1.28}, "bottom": {"ionisation_energy": 7.03, "electron_affinity": 1.28}, "gap": 5.75}, "one-shot HSE06": {"top": {"ionisation_energy": 7.81, "electron_affinity": 1.21}, "bottom": {"ionisation_energy": 7.81, "electron_affinity": 1.21}, "gap": 6.6}}, "change_in_the_crystal's_ionisation_energy_from_the_bare_film_as_the_faces'_mean": {"r²SCAN+rVV10": 1.57, "one-shot HSE06": 1.57, "methods_agree_on_the_sign": "yes"}}, "r²SCAN+rVV10_structure": {"about": "Coordinations are Hoppe's effective ones, with their weighted bond lengths. An anion's charge is Bader's, with its hydrogens'. A face's anions are those down to 1.2 Å under its outer layer of cations.", "space_group_within_0.05_A": "P1", "its_cut_leaves_two_like_faces": true, "the_crystal": {"coordination": 6.0, "bond_A": 2.093, "bader_charge_e": 1.67, "anions": ["4 O on 6 cations at 2.09 Å, -1.67 e"]}, "layers_of_cations_from_the_top": {"coordination": [5.2, 5.9, 6.0, 6.0, 6.0, 6.0, 5.9, 5.2], "bond_A": [2.095, 2.088, 2.096, 2.094, 2.094, 2.096, 2.087, 2.095], "bader_charge_e": [1.69, 1.67, 1.67, 1.67, 1.67, 1.67, 1.67, 1.69]}, "spacings_between_them_A": [2.208, 2.092, 2.099, 2.096, 2.099, 2.092, 2.208], "their_changes_from_the_crystal's_percent": [5.5, -0.1, 0.3, 0.1, 0.3, -0.1, 5.5], "each_face's_anions_and_any_foreign_ones_inside": {"top": ["1 F on 2 cations at 2.02 Å, -0.88 e", "1 F on 5 cations at 2.14 Å, -0.92 e", "3 O on 5 cations at 2.09 Å, -1.66 e"], "bottom": ["1 F on 2 cations at 2.02 Å, -0.88 e", "1 F on 5 cations at 2.14 Å, -0.92 e", "3 O on 5 cations at 2.09 Å, -1.66 e"]}, "cell_A": [[5.921, 0.0, 0.0], [0.0, 5.921, 0.0], [0.0, 0.0, 32.0]], "fractional_positions": {"F": "0.0437 0.7536 0.7808; 0.2770 0.7526 0.7222; 0.5271 0.0025 0.2778; 0.2938 0.0024 0.2192", "Mg": "0.9873 0.5099 0.7377; 0.9873 0.9963 0.7376; 0.5084 0.0128 0.7278; 0.5083 0.4927 0.7278; 0.2449 0.2526 0.6653; 0.7577 0.2526 0.6645; 0.7525 0.7525 0.6643; 0.2496 0.7526 0.6608; 0.5019 0.0048 0.5984; 0.5017 0.5000 0.5984; 0.0005 0.5014 0.5983; 0.0005 0.0033 0.5983; 0.7510 0.7521 0.5329; 0.2507 0.2521 0.5328; 0.2512 0.7522 0.5327; 0.7514 0.2523 0.5327; 0.0013 0.5022 0.4673; 0.5012 0.0022 0.4673; 0.5008 0.5021 0.4672; 0.0009 0.0021 0.4671; 0.2505 0.2532 0.4017; 0.2505 0.7513 0.4017; 0.7517 0.7499 0.4016; 0.7519 0.2547 0.4016; 0.4996 0.0024 0.3392; 0.0025 0.0023 0.3357; 0.0077 0.5024 0.3355; 0.4949 0.5024 0.3347; 0.7584 0.2625 0.2722; 0.7583 0.7424 0.2722; 0.2373 0.2457 0.2624; 0.2372 0.7593 0.2624", "O": "0.2516 0.2528 0.7322; 0.7520 0.2528 0.7319; 0.7290 0.7527 0.7274; 0.0027 0.0005 0.6649; 0.0028 0.5047 0.6649; 0.4996 0.0064 0.6635; 0.4996 0.4988 0.6635; 0.7511 0.7524 0.5985; 0.7526 0.2524 0.5984; 0.2497 0.2523 0.5983; 0.2511 0.7524 0.5977; 0.5014 0.0025 0.5328; 0.5013 0.5019 0.5328; 0.0009 0.5023 0.5328; 0.0008 0.0021 0.5327; 0.2508 0.2521 0.4673; 0.2510 0.7523 0.4673; 0.7512 0.7519 0.4672; 0.7513 0.2525 0.4671; 0.5011 0.0023 0.4022; 0.4996 0.5023 0.4017; 0.0026 0.5023 0.4016; 0.0011 0.0023 0.4015; 0.7496 0.2562 0.3365; 0.7496 0.7486 0.3365; 0.2527 0.7545 0.3351; 0.2527 0.2503 0.3351; 0.9790 0.0025 0.2726; 0.0020 0.5025 0.2681; 0.5016 0.5024 0.2678"}}, "run_times": ["a crystal's r²SCAN+rVV10 relaxation in VASP, with steps from PET-MAD (2 atoms): 89 s on 8 vCPUs (AMD EPYC).", "a search of the faces with the learned potential PET-MAD, 5 runs (16 to 66 atoms): 85 to 194 s each on 16 vCPUs (AMD EPYC, Intel Xeon).", "a film's r²SCAN+rVV10 relaxation in VASP, with steps from PET-MAD (16 atoms): 178 s on 16 vCPUs (AMD EPYC).", "a film's r²SCAN+rVV10 relaxation in VASP, with steps from PET-MAD (66 atoms): 584 s on 32 vCPUs (AMD EPYC).", "relaxations with the learned potential PET-MAD (66 atoms): 48 s on 8 vCPUs (AMD EPYC).", "a film's single points in VASP, in r²SCAN+rVV10, r²SCAN, PBEsol and the LDA, with Bader's charges by critic2 (66 atoms): 424 s on 32 vCPUs (AMD EPYC).", "a film's one-shot HSE06 single point in VASP, after one in r²SCAN+rVV10 (66 atoms): 730 s on 32 vCPUs (Intel Xeon).", "a crystal's single points in VASP, in r²SCAN+rVV10, r²SCAN, PBEsol and the LDA, with Bader's charges by critic2, 3 runs (2 to 8 atoms): 55 to 168 s each on 8 vCPUs (AMD EPYC).", "a crystal's one-shot HSE06 single point in VASP, after one in r²SCAN+rVV10, 3 runs (2 to 8 atoms): 62 to 173 s each on 8 vCPUs (AMD EPYC).", "a film's single points in VASP, in r²SCAN+rVV10, r²SCAN, PBEsol and the LDA, with Bader's charges by critic2 (16 atoms): 164 s on 16 vCPUs (AMD EPYC).", "a film's one-shot HSE06 single point in VASP, after one in r²SCAN+rVV10 (16 atoms): 203 s on 16 vCPUs (AMD EPYC).", "a molecule's r²SCAN+rVV10 relaxation in VASP, and its single points in the other functionals, 2 runs (2 to 3 atoms): 457 to 496 s each on 16 vCPUs (AMD EPYC)."]}